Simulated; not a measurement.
{"formula": "ZrNiIn", "space_group": "Pmma", "property": "orbital make-up of the electronic states", "method": {"name": "r²SCAN, with Löwdin's projections of the states", "program": "our DFT code", "known_error": "In our tests on 61 crystals, our DFT code and VASP agreed within 0.05 eV on a centre and 1 point on a share nine times in ten, but another choice of orbitals often changes a share by 10 to 60% of itself, and typically moves a centre by 0.1 eV, or by 0.3 for an early metal's d and 0.7 for a metal's p."}, "notes": ["Our DFT code projects the states on free atoms' orbitals, made orthogonal by Löwdin's method, and our own script averages over energy, so counts and shares are approximate.", "A shell's centre is the mean energy of the middle 80% of its filled states, over all its element's atoms, and its marks are the means around their 10% and 90% points. Its count includes its share of the bonds, so a formally empty shell has one too.", "Energies are from the Fermi level, and states are counted down to −12 eV, or −17 for Zr 4d, In 5s and In 5p. A shell may have gaps between its marks, so its centre is a mean and needn't be a level. Weight in a distant band can pull a mark far out, and the centre too.", "Densities of states are of both spins, and are converged to about 5%, except beside narrow peaks and in dips. Those at the Fermi level are averaged over about 0.1 eV, so beside a steep edge they take in its tail.", "The rest of the states lies in shells that aren't named, such as most elements' outer s, or in no orbital, as between the atoms. Most metals' empty p shells aren't projected on, so their neighbours' counts and shares take in part of that weight.", "These states are calculated without spin–orbit coupling, which would split In 5p."], "structure": {"cell": {"a": 12.683, "b": 3.449, "c": 7.34}, "sites": [["Zr", "2e", 0.25, 0, 0.1636], ["Zr", "4i", 0.0486, 0, 0.7912], ["Ni", "2e", 0.25, 0, 0.5582], ["Ni", "4j", 0.0905, 0.5, 0.0664], ["In", "2f", 0.25, 0.5, 0.8246], ["In", "4j", 0.1135, 0.5, 0.433]], "relaxed_in": "r²SCAN", "starting_structure": "a calculated one from the Alexandria database"}, "values": {"filled_shells": {"Zr 4d": {"electrons_per_atom": 3.1, "centre_eV": -2.28, "lower_mark_eV": -5.0, "upper_mark_eV": -0.5}, "Ni 3d": {"electrons_per_atom": 8.8, "centre_eV": -2.21, "lower_mark_eV": -3.3, "upper_mark_eV": -1.2}, "In 5s": {"electrons_per_atom": 1.1, "centre_eV": -6.31, "lower_mark_eV": -8.5, "upper_mark_eV": -2.8}, "In 5p": {"electrons_per_atom": 2.4, "centre_eV": -2.99, "lower_mark_eV": -6.6, "upper_mark_eV": -0.7}}, "states_at_the_fermi_level_per_eV_per_atom": 0.37, "mean_states_per_eV_per_atom_in_ranges_from_the_fermi_level": {"−1.5 to 0 eV": 0.77, "−0.3 to 0 eV": 0.37, "0 to 0.3 eV": 0.5, "0 to 1.5 eV": 0.64}, "shares_at_the_fermi_level_percent": {"Zr 4d": 51, "Ni 3d": 27, "In 5p": 13, "In 5s": 1, "the rest": 8}, "states_at_the_fermi_level_per_eV_per_atom_of_its_element": {"Zr 4d": 0.56, "Ni 3d": 0.29, "In 5s": 0.012, "In 5p": 0.14}}, "ground_state": {"method": "r²SCAN", "program": "our DFT code", "energy_above_hull_meV_per_atom": 0, "magnetic_order": "none"}, "notes_on_the_results": {"notes": ["Within 1.5 eV of the Fermi level the density of states, per eV and atom and averaged over about 0.1 eV, is highest (1.19) at the lower end of that range. Within 1.5 eV of the Fermi level it is lowest (0.36) at −0.05 eV."]}, "run_times": {"this_property": ["Our DFT code, r²SCAN single point with density of states (18 atoms, 150 k-points, 1,026-point k-mesh for the density of states): 65 s on 16 vCPUs (AMD EPYC)."]}}